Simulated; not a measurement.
{"formula": "AgPd2Te4", "space_group": "Fd-3m", "property": "orbital make-up of the electronic states", "method": {"name": "r²SCAN+rVV10, with Löwdin's projections of the states", "program": "our DFT code", "known_error": "In our tests on 61 crystals, our DFT code and VASP agreed within 0.05 eV on a centre and 1 point on a share nine times in ten, but another choice of orbitals often changes a share by 10 to 60% of itself, and typically moves a centre by 0.1 eV, or by 0.3 for an early metal's d and 0.7 for a metal's p."}, "notes": ["Our DFT code projects the states on free atoms' orbitals, made orthogonal by Löwdin's method, and our own script averages over energy, so counts and shares are approximate.", "A shell's centre is the mean energy of the middle 80% of its filled states, over all its element's atoms, and its marks are the means around their 10% and 90% points. Its count includes its share of the bonds, so a formally empty shell has one too.", "Energies are from the Fermi level, and states are counted down to −12 eV, or −17 for Te 5s and Te 5p. A shell may have gaps between its marks, so its centre is a mean and needn't be a level. Weight in a distant band can pull a mark far out, and the centre too.", "Densities of states are of both spins, and are converged to about 5%, except beside narrow peaks and in dips. Those at the Fermi level are averaged over about 0.1 eV, so beside a steep edge they take in its tail.", "The rest of the states lies in shells that aren't named, such as most elements' outer s, or in no orbital, as between the atoms. Most metals' empty p shells aren't projected on, so their neighbours' counts and shares take in part of that weight.", "These states are calculated without spin–orbit coupling, which would split Te 5p."], "values": {"filled_shells": {"Ag 4d": {"electrons_per_atom": 9.8, "centre_eV": -4.8, "lower_mark_eV": -5.6, "upper_mark_eV": -3.4}, "Pd 4d": {"electrons_per_atom": 9.1, "centre_eV": -3.92, "lower_mark_eV": -5.4, "upper_mark_eV": -2.3}, "Te 5s": {"electrons_per_atom": 1.8, "centre_eV": -11.8, "lower_mark_eV": -12.7, "upper_mark_eV": -7.4}, "Te 5p": {"electrons_per_atom": 4.2, "centre_eV": -3.38, "lower_mark_eV": -5.8, "upper_mark_eV": -0.8}}, "states_at_the_fermi_level_per_eV_per_atom": 0.59, "mean_states_per_eV_per_atom_in_ranges_from_the_fermi_level": {"−1.5 to 0 eV": 0.42, "−0.3 to 0 eV": 0.59, "0 to 0.3 eV": 0.5, "0 to 1.5 eV": 0.66}, "shares_at_the_fermi_level_percent": {"Te 5p": 65, "Pd 4d": 21, "Te 5s": 5, "Ag 4d": 3, "the rest": 6}, "states_at_the_fermi_level_per_eV_per_atom_of_its_element": {"Ag 4d": 0.11, "Pd 4d": 0.45, "Te 5s": 0.051, "Te 5p": 0.67}}, "structure": {"origin_choice": 2, "cell": {"a": 11.402}, "sites": [["Ag", "8a", 0.125, 0.125, 0.125], ["Pd", "16d", 0.5, 0.5, 0.5], ["Te", "32e", 0.2633, 0.2633, 0.2633]], "relaxed_in": "r²SCAN+rVV10", "starting_structure": "a calculated one from the Alexandria database"}, "ground_state": {"method": "r²SCAN+rVV10", "program": "our DFT code", "energy_above_hull_meV_per_atom": 72, "magnetic_order": "none"}, "notes_on_the_results": {"notes": ["Within 1.5 eV of the Fermi level the density of states, per eV and atom and averaged over about 0.1 eV, is highest (0.78) at +1.40 eV. Within 1.5 eV of the Fermi level it is lowest (0.24) at −1.10 eV."]}, "run_times": {"this_property": ["Our DFT code, r²SCAN+rVV10 single point with density of states (14 atoms, 6×6×6 k-mesh, 10×10×10 k-mesh for the density of states): 36 s on 16 vCPUs (Intel Xeon)."]}}